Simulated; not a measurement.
{"formula": "HfCuSn", "space_group": "P6_3mc", "property": "Raman spectrum", "method": {"name": "harmonic modes at Γ, from force constants by perturbation theory in r²SCAN", "program": "The DFT code, with our own scripts for the modes and their symmetries", "known_error": "In our tests on 8 metals, half of 23 measured Raman lines were met within 2.1%, but three were 13 to 15% off."}, "notes": ["The lines' areas aren't calculated.", "The k-points can move a metal's low modes far: in our tests a denser mesh raised one by half in one metal, and made a large imaginary one real in another.", "The values leave out spin–orbit coupling."], "caution": "Some of these results are doubtful; see the notes after them.", "structure": {"cell": {"a": 4.446, "c": 6.431}, "sites": [["Hf", "2a", 0, 0, 0], ["Cu", "2b", "1/3", "2/3", 0.184], ["Sn", "2b", "1/3", "2/3", 0.7555]], "relaxed_in": "r²SCAN", "starting_structure": "a calculated one from the Materials Project"}, "values": {"lines_allowed_by_symmetry": 7, "strongest_line_cm-1": null, "strongest_line_percent_of_area": null, "strongest_line_efficiency_1e-9_per_cm_per_sr": null, "total_efficiency_1e-9_per_cm_per_sr": null, "lines": [{"frequency_cm-1": 94, "symmetry": "A1", "kinetic_energy_and_motion": "Cu 77%, Hf 23%"}, {"frequency_cm-1": 106, "symmetry": "E2", "kinetic_energy_and_motion": "Hf 38%, Cu 35%, Sn 27%"}, {"frequency_cm-1": 127, "symmetry": "E2", "kinetic_energy_and_motion": "Hf 59%, Sn 31%"}, {"frequency_cm-1": 143, "symmetry": "A1", "kinetic_energy_and_motion": "Sn 67%, Hf 27%"}, {"frequency_cm-1": 150, "symmetry": "E1", "kinetic_energy_and_motion": "Hf 49%, Cu 30%, Sn 21%"}, {"frequency_cm-1": 199, "symmetry": "E1", "kinetic_energy_and_motion": "Cu 52%, Sn 46%"}, {"frequency_cm-1": 208, "symmetry": "E2", "kinetic_energy_and_motion": "Cu 55%, Sn 43%"}], "optical_modes_by_where_symmetry_allows_them": {"Raman": "3E2", "Raman and infrared": "2A1 + 2E1", "neither Raman nor infrared": "3B1"}}, "ground_state": {"method": "r²SCAN", "program": "dft", "energy_above_hull_meV_per_atom": 0, "magnetic_order": "none"}, "notes_on_the_results": {"notes": ["In r²SCAN the crystal has no gap, so any laser would be in resonance.", "A separate calculation of its harmonic spectrum, by frozen waves, found no imaginary mode at its own wavevectors."]}, "run_times": {"this_property": ["r²SCAN DFPT Γ-point phonons with their ground state (6 atoms, 968 k-points): 5.4 min on 16 vCPUs (AMD EPYC)."]}}